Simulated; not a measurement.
{"formula": "SbPO4", "space_group": "P2_1/m", "property": "point defect", "of": {"defect": "O vacancy", "site": ["O", "4f", 0.1758, 0.5698, 0.2301]}, "method": {"name": "r²SCAN+rVV10 supercell at one k-point, searched from several starting structures in PBEsol, corrected for its size, and set against HSE06's band edges", "program": "VASP 6.6.1, with our DFT code for the band edges and the permittivity, and pydefect 0.10.1 for the correction", "known_error": "Seven anion vacancies' levels were 0.6 eV from measured ones on average; formation energies were 0.5 eV off for Schottky and Frenkel pairs, nearly all in halides, and a like calculation of neutral oxygen vacancies was 0.8 eV off."}, "notes": ["The remaining notes are on the crystal's structure and ground state.", "The gap in r²SCAN+rVV10 is typically 20 to 30% too narrow, by our tests."], "caution": "Some of these results are doubtful; see the notes after them.", "structure": {"cell": {"a": 4.728, "b": 6.761, "c": 5.069, "beta": 94.91}, "sites": [["Sb", "2e", 0.2044, 0.25, 0.1733], ["P", "2e", 0.7227, 0.25, 0.6083], ["O", "2e", 0.3948, 0.25, 0.5523], ["O", "2e", 0.8277, 0.25, 0.3251], ["O", "4f", 0.1758, 0.5698, 0.2301]], "relaxed_in": "r²SCAN+rVV10", "starting_structure": "a calculated one from the Materials Project"}, "values": {"host_band_gap_eV": 5.46, "stable_charges": [2, 0], "further_charges_may_be_stable": true, "transition_levels": [{"charges": "+2/0", "above_valence_band_eV": 2.27, "below_conduction_band_eV": 3.19}], "formation_energy_with_fermi_level_at_valence_band_top_eV": {"+2": -3.12, "+1": -0.34, "0": 1.42}, "formation_energy_with_fermi_level_in_mid_gap_eV": 1.42, "growth_for_these_energies": {"favours_the_defect": "most", "chemical_potentials_from_elements_at_0_K_eV": {"O": -3.07}, "in_equilibrium_with": ["elemental Sb", "solid Sb₂P₄O₁₃ (structure by analogy)"]}, "opposite_growth": {"chemical_potentials_from_elements_at_0_K_eV": {"O": -1.51}, "in_equilibrium_with": ["solid SbO(PO₄) from the Materials Project"], "adds_to_formation_energy_eV": 1.55}}, "ground_state": {"method": "r²SCAN+rVV10", "program": "our DFT code", "energy_above_hull_meV_per_atom": 0, "magnetic_order": "none"}, "notes_on_the_results": {"notes": ["Charges from +2 to 0 were calculated, in a supercell of 48 atoms whose images lie 9.5 Å apart. There, at one mean-value k-point, away from Γ, VASP relaxed eight defect structures with PBEsol, and then, with r²SCAN+rVV10, the best at each charge that the defect held. A relaxation stops, often at its first step in the second functional, once it is predicted to gain under 4 meV more in the first or 8 meV in the second, and that gain is counted. One that runs out of steps may have up to 50 meV left. The size correction (after Kumagai and Oba) uses a static permittivity of 6 to 33 by axis. Of three sites it is on the one that is lowest at a charge of +2, by 0.46 and 1.93 eV in PBEsol. Its other charges were started only there, and on another site its levels may differ.", "Aligned by the mean electrostatic potential, HSE06's valence-band top lies 0.52 eV below r²SCAN+rVV10's, and its conduction-band bottom 0.38 eV above r²SCAN+rVV10's, whose gap is 4.56 eV with the supercell's settings. These values leave out spin–orbit coupling, which narrows the ground state's gap by 0.03 eV. Unless it is said below, a deep level stays put while those edges move, so its depth changes by that edge's shift.", "The level (+2/0) takes more than one electron at once (negative U), and there the charge +1 lies 0.51 eV higher.", "At a charge of +2, one P atom nearby moves 1.1 Å away from the site, and then has 4 O at 1.50 to 1.65 Å. At a charge of 0, its nearest P (at first 1.52 Å away) moves about 0.2 Å inwards.", "No run was made at a negative charge, since the search stops where PBEsol shows no level of the defect's own for more electrons, so such a state isn't ruled out.", "O₂ is taken as no richer than at 1000 K and 1 bar, and all else is at 0 K. With the Fermi level less than 1.56 eV above the valence-band top its energy is below zero, so it would form until it had pushed the Fermi level back.", "Only the nearest neighbours are listed, so longer bonds may be left out. HSE06 often makes so wide a gap too narrow, by a few tenths of an eV or, in the widest, by over 2 eV, so levels may lie further from one edge or both than is given, and one just inside the true gap may be missed. The edges' error also passes into the formation energies of charged states, and of those with a shallow or localised carrier."]}, "run_times": {"this_property": ["Our DFT code, r²SCAN single point, 2 runs (12 atoms): 7 s (60 k-points) and 16 s (240 k-points) on 4 vCPUs (AMD EPYC).", "Our DFT code, r²SCAN single point with band energies (12 atoms, 60 k-points, bands at 128 k-points): 8 s on 16 vCPUs (AMD EPYC).", "Our DFT code, r²SCAN single point with band energies, 2 runs (12 atoms): 8 s (108 k-points, bands at 4 k-points) and 10 s (60 k-points, bands at 29 k-points) on 4 vCPUs (AMD EPYC).", "Our DFT code, HSE06 single point with band energies (12 atoms, 45 k-points, bands at 6 k-points): 54 s on 16 vCPUs (AMD EPYC).", "Our DFT code, r²SCAN DFPT Γ-point phonons, permittivity and Born charges with their ground state (12 atoms, 60 k-points, further k-points of its own for the field's response): 22 s on 16 vCPUs (AMD EPYC).", "pydefect, finite-size charge corrections, 8 runs: 2 to 3 s each on 4 vCPUs (AMD EPYC), summing to 19 s.", "Its runs, timed or not, include those on the perfect crystal, and any on an element, but not those behind its hull of competing phases."]}}